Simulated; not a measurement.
{"title": "Selective deposition: a molecule's loss from a full layer of EtOH [ethanol] on amorphous WO₃ with 4.1 OH per nm² (a model of tungsten's native oxide), by H₂ [hydrogen]", "notation": "A star marks what is bound to the surface. Where an atom or a bond is called the face's, it may be the layer's.", "scope": "Only a few sorts of loss were searched, and “the by-product” is whatever leaves the layer. No other isomer of what leaves was searched.", "series": [{"series": "Selective deposition: a molecule's loss from a layer of EtOH [ethanol] on each surface, by H₂ [hydrogen]", "what_changes": "the surface"}, {"series": "Selective deposition: a molecule's loss from a layer of each inhibitor on amorphous WO₃ with 4.1 OH per nm² (a model of tungsten's native oxide), by H₂ [hydrogen]", "what_changes": "the inhibitor"}, {"series": "Selective deposition: a molecule's loss from a layer of EtOH [ethanol] on amorphous WO₃ with 4.1 OH per nm² (a model of tungsten's native oxide), by each co-reactant", "what_changes": "the co-reactant"}], "method": {"slab": "The slab is a free film of fixed area, which a learned potential quenched from the melt, gave three split water molecules on top, and annealed. r²SCAN+rVV10 then relaxed it, and found no lower form in three anneals of 2 ps from 700 K. Its lower part is held, and its back is bare. It carries a layer of C₂H₅O from EtOH, held by O–W bonds, in place of some of the face's OH (EtOH + OH* → C₂H₅O* + H₂O), with 5 in the cell, or 3.4 per nm². Learned potentials proposed that packing, and it's full by our own criterion. For each sort of loss up to three molecules were tried, from the half that the potential finds better held (or the nearest pairs, for a disulfide), and the easiest is given. A weaker one may go sooner, and the last ones later. For this record DFT relaxed all but the 41 held atoms of the slab's 135 (W₂₄C₁₀H₂₆O₇₅), in a periodic cell of 13.00 by 13.00 Å at 120° (1.46 nm²) that is 30 Å high.", "dft": "Plane-wave PAW DFT, with a cutoff of 540 eV (around which the plane waves fade out), the Γ point alone, Gaussian smearing of 0.01 eV and a dipole correction. Each gas is one molecule in a box, at the same cutoff. Structures were converged on r²SCAN+rVV10's own forces, to 0.03 eV/Å unless a doubt says otherwise, by our optimiser, in which a learned potential only chooses the next point. Each energy is then a single point with a search for lower electronic states, magnetic ones included. The values in HSE06-D3(BJ), optB88-vdW, rev-vdW-DF2 and ωB97M-V are such single points on r²SCAN+rVV10's structures, and not those methods' own minima or saddles.", "search_for_poses": "The bound state is the lowest unreacted one that the searches for reactions met, so only places near the reacting sites were tried.", "search_for_reactions": "The sorts of reaction were chosen by rule, from the molecule's groups and the face's sites. Each was searched with the potential PET-MAD (PET-MAD-S 1.6, learned from r²SCAN without spin), with D3(BJ) added, from many docked starts at a few sites of each kind, by climbing from half-made bonds and by driving them. DFT followed the likeliest paths of the likeliest sorts, going by their tops and by how firmly their products are held. A product is its own path's, and a lower one may lie at another site. A saddle has a negative curvature in DFT, and was followed down on both sides. No barrier was searched for between the gas, the bound state and a path's own start. A lower path, or another reaction altogether, may exist.", "warnings": "The optimiser's points go through the program's interface for dynamics, which can warn of a trajectory's energy whenever the search jumps to an unrelated structure. A real change of electronic state at a given structure shows against its single point, and is then listed as a doubt.", "states": "All of these are r²SCAN+rVV10's, unless a key names another method. An atom's number is its place in the cell, and a bonded neighbour is any atom within about 1.3 times the sum of the covalent radii, which at a saddle can be a mere contact. Energies count from the surface before the step, with any arriving gas far away. An imaginary wavenumber is from DFT's curvature along a direction that the optimiser's model gave, so its size is a lower limit. A slab's gap and edges are those of the whole thin slab at its k-points, surface states and underside included, so they aren't the material's own. Where a molecule has no bound empty level, its LUMO is a state of its box. The dipole is the whole cell's, and is positive where its positive end is on top. Lists of vibrations hold the other atoms still, and so can give a smaller imaginary one. Positions are those of the molecule and the atoms that hold it, with the vacuum along +z."}, "known_errors": ["This method's transition states missed our check against measurements: r²SCAN+rVV10 put 18 of 19, mostly of small molecules on silicon and metals, lower against the gas than experiments do, and was off by 0.38 eV on average (76% of their mean size, or 3.7 decades in a rate at 250 °C), and rev-vdW-DF2 by 0.30 eV (59%). A second check judged r²SCAN+rVV10's mean errors by pass marks that we fixed beforehand. Its measurements are mostly of small molecules, and its desorptions mostly of weakly bound ones, near 200 K. The 55 free-energy barriers to desorption from metals were 22% off, mostly too high, which passes, but is no better than guessing one value for all (rev-vdW-DF2 was 30% off, mostly too low, and misses). Without Au and Ag r²SCAN+rVV10's error is 32%, which would miss. The 31 on bare oxides and graphite were 18% off, which passes (rev-vdW-DF2 was 29% off, and misses). The 20 prefactors of desorption were 1.5 decades off, mostly too high, which only just passes, but is no better than guessing one value for all. The 16 free-energy barriers to a first reaction on metals were 26% off, mostly too low, which misses (rev-vdW-DF2 was 26% off, mostly too low, and misses). The 14 free-energy barriers to a layer's decomposition on metals were 51% off, mostly too high, which misses, and is no better than guessing one value for all (rev-vdW-DF2 was 50% off, and misses). The worst was four times too high, in a perfect layer that left its fragments no free site, and 3 more layers gave no value. The 10 chances that a precursor reacts at a collision were 4.2 decades off, too high in 8, which misses, and is no better than guessing one value for all (rev-vdW-DF2 was 4.0 decades off, too high in 8, and misses). About half of those references are our estimates from the dose that saturates a face, whereas the calculation is for its best site. The 12 chances that H₂ or CH₄ reacts at a collision with a metal were 1.6 decades off, too high in 12, which passes (rev-vdW-DF2 was 1.0 decades off, too high in 10, and passes). The 43 full layers' densities were 27% off, which misses. On metals the outcome was right for 42 of 43 molecules that react on heating, and 18 of 27 that leave whole, which misses. Another 5 of its slowest cases hadn't ended. No rate was checked for a precursor of Mo, Ru or Hf, on a native oxide, or for any precursor on a layer.", "Outside the rates, energies are electronic ones, extrapolated to no smearing, with no zero-point, thermal or entropy terms and no spin–orbit coupling. They hold for this slab and coverage, and the slab's size wasn't varied for this case.", "The layer is one small, perfect patch, and its neighbours' rearranging adds noise to every energy. A molecule beside a gap, a step or an earlier loss may go much sooner. One that has made further bonds to the face or to its neighbours, which this layer leaves out, may go much later.", "These are calculated steps on ideal slabs, and no forecast of whether or where a film grows, even where the methods agree. A rule that we built on such steps called 22 of 50 published cases of selective deposition rightly (44%), where always saying “no selectivity” gets 25."], "doubts": ["This is one patch of 1.5 nm² of one glass, whose sites differ from each other and from other patches'. All of its W is W(VI), where a real native oxide has lower oxides and the metal beneath it, which can take or give electrons.", "Some of these results are doubtful; see the notes after them."], "binding": {"value": {"quantity": "adsorption energy, which is negative where it binds. With its sign turned it's the barrier to desorption, if none lies in the way of adsorption", "eV": {"r²SCAN+rVV10": -0.1, "HSE06-D3(BJ)": -0.12, "optB88-vdW": -0.14, "rev-vdW-DF2": -0.1, "ωB97M-V": -0.12}, "agreement": "The slab's 5 methods with dispersion agree on the sign, and span 0.04 eV, about a value near zero."}, "held_by": "no bond or hydrogen bond, going by distances", "shortest_distances_Å": {"its H to the face's O": 2.69}, "states": {"the surface alone": {"bonded_neighbours_Å": {"O9": "W24 1.90, W54 1.91", "W28": "O71 1.71, O60 1.78, O25 1.81, O17 1.82"}, "bader_charges_e": {"O9": -1.06, "W28": 2.98}, "gap_eV": {"r²SCAN+rVV10": 2.75, "HSE06-D3(BJ)": 3.74}, "band_edges_from_the_vacuum_eV": {"r²SCAN+rVV10": {"highest_filled": -6.83, "lowest_empty": -4.08}, "HSE06-D3(BJ)": {"highest_filled": -7.61, "lowest_empty": -3.87}}, "dipole_e_Å": 1.41}, "the free molecule": {"bonded_neighbours_Å": {"H136": "H137 0.74", "H137": "H136 0.74"}, "bader_charges_e": {"H136": 0.0, "H137": 0.0}, "homo_lumo_gap_eV": {"r²SCAN+rVV10": 10.91, "HSE06-D3(BJ)": 11.49}}, "the bound molecule": {"bonded_neighbours_Å": {"O9": "W24 1.90, W54 1.91", "W28": "O71 1.71, O60 1.78, O25 1.81, O17 1.82", "H136": "H137 0.74", "H137": "H136 0.74"}, "bader_charges_e": {"O9": -1.06, "W28": 2.98, "H136": -0.02, "H137": 0.03, "sum over the atoms from the gas": 0.0}, "gap_eV": {"r²SCAN+rVV10": 2.75, "HSE06-D3(BJ)": 3.75}, "dipole_e_Å": 1.4}}, "vibrations": {"method": "r²SCAN+rVV10, harmonic, with imaginary wavenumbers written as negative", "moving_atoms": "H2", "zero_point_energy_less_the_reactants_eV": 0.05, "wavenumbers_per_cm": [4373, 233, 211, 181, 127, 96]}, "positions_Å": "O9 2.57 3.48 14.70; O17 0.20 -0.86 16.07; W24 3.04 5.29 15.04; O25 2.78 -0.39 14.50; W28 1.84 -1.49 15.60; W54 0.69 3.22 14.56; O60 1.72 -3.12 14.88; O71 2.74 -1.67 17.04; H136 3.21 1.42 17.17; H137 3.49 1.84 16.63"}, "notes_on_the_binding": ["HSE06-D3(BJ)'s values are less sure, since the program warned of the surface alone and the bound molecule (dispersion reference change)."], "reactions": [{"sort": "the group's replacement by the co-reactant", "equation": "C₂H₅O* + H₂ → EtOH + H*", "reacting_bonds": {"where_the_path's_search_began": "at a W atom bonded to six O, for the first molecule that was tried", "bonds_to_form": ["H137–O114", "H136–W24"], "bonds_to_break": ["H136–H137"], "bonds_free_to_break_or_stay": ["O114–W24"]}, "outcome": "One saddle was found on the path.", "values": [{"quantity": "barrier, from the bound molecule to the highest saddle", "eV": {"r²SCAN+rVV10": 1.97, "HSE06-D3(BJ)": 2.0, "optB88-vdW": 2.06, "rev-vdW-DF2": 1.95, "ωB97M-V": 2.14}, "agreement": "The slab's 5 methods with dispersion span 0.19 eV, or 10% of r²SCAN+rVV10's value."}, {"quantity": "energy of the highest saddle, from the reactants apart", "eV": {"r²SCAN+rVV10": 1.88, "HSE06-D3(BJ)": 1.88, "optB88-vdW": 1.92, "rev-vdW-DF2": 1.85, "ωB97M-V": 2.03}, "agreement": "The slab's 5 methods with dispersion agree on the sign, and span 0.18 eV, or 10% of r²SCAN+rVV10's value."}, {"quantity": "reaction energy with all the products on the surface, from the reactants apart", "eV": {"r²SCAN+rVV10": 1.02, "HSE06-D3(BJ)": 0.87, "optB88-vdW": 1.06, "rev-vdW-DF2": 1.03, "ωB97M-V": 0.9}, "agreement": "The slab's 5 methods with dispersion agree on the sign, and span 0.19 eV, or 19% of r²SCAN+rVV10's value."}, {"quantity": "reaction energy with the by-product in the gas, from the reactants apart", "eV": {"r²SCAN+rVV10": 1.18, "HSE06-D3(BJ)": 0.9, "optB88-vdW": 1.27, "rev-vdW-DF2": 1.1, "ωB97M-V": 0.95}, "agreement": "The slab's 5 methods with dispersion agree on the sign, and span 0.37 eV, or 31% of r²SCAN+rVV10's value."}, {"quantity": "desorption energy of the by-product, which includes the surface's relaxation afterwards, with no barrier searched for", "eV": {"r²SCAN+rVV10": 0.16, "HSE06-D3(BJ)": 0.03, "optB88-vdW": 0.21, "rev-vdW-DF2": 0.07, "ωB97M-V": 0.04}, "agreement": "The slab's 5 methods with dispersion agree on the sign, and span 0.18 eV, or 112% of r²SCAN+rVV10's value."}], "notes": ["HSE06-D3(BJ)'s values are less sure, since the program warned of the surface before the step, the saddle, the path's end, the adsorbed complex and the surface after the step (dispersion reference change)."], "states": [{"state": "the path's start", "is": "a minimum", "energy_eV": -0.06, "lengths_Å": {"H137–O114": 6.2, "H136–W24": 7.57, "H136–H137": 0.74, "O114–W24": 1.84}}, {"state": "the saddle", "is": "a saddle", "energy_eV": 1.88, "lengths_Å": {"H137–O114": 1.3, "H136–W24": 1.84, "H136–H137": 0.94, "O114–W24": 2.08}, "angles_deg": {"H136–H137–O114": 144, "W24–O114–H137": 66, "H137–H136–W24": 83, "O114–W24–H136": 66}, "imaginary_wavenumber_per_cm": 1029, "bonded_neighbours_Å": {"W24": "H136 1.84, H137 1.97, O9 1.87, O11 1.88, O34 1.89, O57 2.02, O94 2.05, O114 2.08", "O114": "C113 1.44, W24 2.08", "H136": "H137 0.94, W24 1.84", "H137": "H136 0.94, W24 1.97"}, "bader_charges_e": {"W24": 3.0, "O114": -1.09, "H136": -0.28, "H137": 0.4}, "gap_eV": {"r²SCAN+rVV10": 2.48, "HSE06-D3(BJ)": 3.4}, "dipole_e_Å": 1.42}, {"state": "the path's end", "is": "a minimum", "energy_eV": 1.02, "lengths_Å": {"H137–O114": 0.99, "H136–W24": 1.67, "H136–H137": 1.79, "O114–W24": 2.17}, "bonded_neighbours_Å": {"W24": "H136 1.67, O9 1.90, O34 1.91, O11 1.93, O57 1.96, O94 2.07, O114 2.17", "O114": "H137 0.99, C113 1.46, W24 2.17", "H136": "W24 1.67", "H137": "O114 0.99"}, "bader_charges_e": {"W24": 2.89, "O114": -1.17, "H136": -0.22, "H137": 0.66}, "gap_eV": {"r²SCAN+rVV10": 2.24, "HSE06-D3(BJ)": 3.15}, "dipole_e_Å": 1.55}, {"state": "the surface after the step", "is": "a minimum", "lengths_Å": {"H136–W24": 1.7}, "bonded_neighbours_Å": {"W24": "H136 1.70, O11 1.84, O57 1.88, O9 1.89, O34 1.92, O94 2.05", "H136": "W24 1.70"}, "bader_charges_e": {"W24": 2.86, "H136": -0.25}, "gap_eV": {"r²SCAN+rVV10": 2.77, "HSE06-D3(BJ)": 3.76}, "band_edges_from_the_vacuum_eV": {"r²SCAN+rVV10": {"highest_filled": -7.12, "lowest_empty": -4.35}, "HSE06-D3(BJ)": {"highest_filled": -7.89, "lowest_empty": -4.13}}, "dipole_e_Å": 1.2}, {"state": "the leaving gas", "is": "a molecule of C₂H₆O", "lengths_Å": {"H137–O114": 0.96}, "bonded_neighbours_Å": {"O114": "H137 0.96, C113 1.43", "H137": "O114 0.96"}, "bader_charges_e": {"O114": -1.11, "H137": 0.56}, "homo_lumo_gap_eV": {"r²SCAN+rVV10": 6.35, "HSE06-D3(BJ)": 6.97}}], "vibrations_at_its_top": {"method": "r²SCAN+rVV10, harmonic, with imaginary wavenumbers written as negative", "moving_atoms": "C2H7O3W", "zero_point_energy_less_the_reactants_eV": 0.14, "wavenumbers_per_cm": [3118, 3105, 3090, 3027, 3022, 2162, 1766, 1500, 1479, 1474, 1404, 1397, 1349, 1284, 1183, 1156, 1101, 1017, 930, 888, 796, 674, 576, 512, 487, 371, 341, 323, 285, 277, 273, 251, 230, 178, 166, 109, 96, 58, -1026]}, "positions_Å": {"the saddle": "W24 3.11 5.31 15.18; C112 3.75 7.86 18.32; C113 3.58 6.36 18.19; O114 2.70 6.04 17.09; H115 2.78 8.35 18.45; H116 4.24 8.27 17.44; H117 4.37 8.08 19.19; H118 4.53 5.86 18.05; H119 3.09 5.93 19.07; H136 2.56 7.07 15.22; H137 2.56 6.93 16.15", "the surface after the step": "O9 2.54 3.36 14.79; O11 4.37 4.82 16.16; W24 3.06 5.17 14.92; O34 4.60 5.80 13.97; O57 2.31 5.96 13.40; O94 1.10 5.00 15.52; H136 2.69 6.51 15.89"}}], "rates": {"about": "Rates are by transition-state theory, from each named method's energies on r²SCAN+rVV10's structures, with a value for each temperature. The spread is the range of the methods' logarithms. rev-vdW-DF2 and optB88-vdW are close kin, so their agreement shows little. Gases are ideal, with their translation, rigid rotation, symmetry number and spin. Calculated vibrations are r²SCAN+rVV10's harmonic ones, of the whole molecule and of the surface's light atoms that it engages. A small imaginary one counts as real, and any under 50 cm⁻¹ is raised to that. Every site is taken to cover 0.2 nm², to match the calculated one, to ignore its neighbours and to trap each molecule that strikes it while it's empty. Desorption follows from that by detailed balance. “At once” marks a constant over kT/h, about 10¹³ s⁻¹, where this theory fails and no spread is given. A reaction's rate is how fast an unreacted site is converted for good, if that were its only reaction. A layer's group that leaves as a molecule counts as lost only once it's in the gas. The rate includes the wait for a molecule, so it can't exceed the collisions, and methods that all reach that limit may still differ on the barrier. Tunnelling, other conformers and a weakly bound molecule's free gliding are left out, so the spread isn't the whole error. These are single steps on an ideal face, and not rates of growth.", "celsius": [150, 250, 350, 450], "gas_pressure_Pa": 10, "log10_collisions_with_a_site_per_second": [5.3, 5.2, 5.2, 5.1], "the_whole_molecule": {"vibrations": "calculated", "entropy_of_adsorption_J_per_mol_K_at_250_C_and_1_bar": -71, "desorption": {"log10_prefactor_per_second_at_250_C": 12.7, "arrhenius_activation_energy_eV_at_250_C": {"r²SCAN+rVV10": 0.01, "rev-vdW-DF2": 0.01, "optB88-vdW": 0.05, "HSE06-D3(BJ)": 0.03, "ωB97M-V": 0.03}, "log10_rate_constant_per_second": {"r²SCAN+rVV10": [12.6, 12.6, 12.6, 12.6], "rev-vdW-DF2": [12.6, 12.6, 12.6, 12.6], "optB88-vdW": [12.1, 12.2, 12.3, 12.3], "HSE06-D3(BJ)": [12.3, 12.4, 12.4, 12.4], "ωB97M-V": [12.4, 12.4, 12.5, 12.5], "spread": [0.5, 0.4, 0.3, 0.3]}}, "log10_share_of_sites_taken_if_it_did_not_react": {"r²SCAN+rVV10": [-7.3, -7.4, -7.5, -7.5], "rev-vdW-DF2": [-7.3, -7.4, -7.4, -7.4], "optB88-vdW": [-6.8, -7.0, -7.1, -7.2], "HSE06-D3(BJ)": [-7.1, -7.2, -7.3, -7.3], "ωB97M-V": [-7.1, -7.2, -7.3, -7.3], "spread": [0.5, 0.4, 0.4, 0.3]}}, "reactions": [{"equation": "C₂H₅O* + H₂ → EtOH + H*", "vibrations": "calculated", "over_its_transition_state_from_the_bound_molecule": {"log10_prefactor_per_second_at_250_C": 10.3, "arrhenius_activation_energy_eV_at_250_C": {"r²SCAN+rVV10": 1.98, "rev-vdW-DF2": 1.95, "optB88-vdW": 2.06, "HSE06-D3(BJ)": 2.0, "ωB97M-V": 2.15}, "log10_rate_constant_per_second": {"r²SCAN+rVV10": [-13.3, -8.8, -5.7, -3.5], "rev-vdW-DF2": [-13.0, -8.6, -5.5, -3.4], "optB88-vdW": [-14.3, -9.6, -6.4, -4.1], "HSE06-D3(BJ)": [-13.6, -9.0, -5.9, -3.7], "ωB97M-V": [-15.3, -10.4, -7.1, -4.7], "spread": [2.3, 1.8, 1.6, 1.3]}}, "log10_reverse_rate_constant_per_second": {"r²SCAN+rVV10": [4.4, 6.1, 7.2, 8.0], "rev-vdW-DF2": [4.8, 6.4, 7.5, 8.2], "optB88-vdW": [4.4, 6.1, 7.2, 8.0], "HSE06-D3(BJ)": [2.7, 4.6, 6.0, 7.0], "ωB97M-V": [1.2, 3.5, 5.0, 6.1], "spread": [3.6, 2.9, 2.5, 2.1]}, "desorption_of_its_by_product": "at once", "log10_chance_that_a_colliding_molecule_reacts_before_it_leaves": {"r²SCAN+rVV10": [-25.9, -21.4, -18.4, -16.2], "rev-vdW-DF2": [-25.6, -21.2, -18.1, -16.0], "optB88-vdW": [-26.4, -21.8, -18.7, -16.4], "HSE06-D3(BJ)": [-25.9, -21.4, -18.3, -16.1], "ωB97M-V": [-27.7, -22.8, -19.6, -17.2], "spread": [2.1, 1.6, 1.5, 1.2]}, "log10_rate_per_site_per_second": {"r²SCAN+rVV10": [-20.6, -16.2, -13.2, -11.0], "rev-vdW-DF2": [-20.3, -15.9, -13.0, -10.8], "optB88-vdW": [-21.1, -16.6, -13.5, -11.3], "HSE06-D3(BJ)": [-20.6, -16.2, -13.2, -11.0], "ωB97M-V": [-22.4, -17.6, -14.4, -12.1], "spread": [2.1, 1.7, 1.4, 1.3]}}]}, "notes_on_the_results": {"doubts": ["The layer is crowded, in that its weakest molecule gains 0.4 eV less than a lone one in r²SCAN+rVV10. Any one molecule's loss can relieve that, so a fast loss may only thin the layer.", "D3's coefficients for W switch near these structures, by a step of about 0.13 eV for each such atom, so HSE06-D3(BJ)'s values are less sure."]}, "run_times": ["r²SCAN+rVV10 relaxation, with the learned potential PET-MAD choosing the steps, 5 runs (128 to 137 atoms): 100 to 380 s each on 16 vCPUs (AMD EPYC, Intel Xeon).", "r²SCAN+rVV10 single point, with a search for lower electronic states, 8 runs (128 to 137 atoms): 179 to 611 s each on 16 vCPUs (Intel Xeon).", "r²SCAN+rVV10 relaxation of a molecule in the DFT code, with the learned potential PET-MAD choosing the steps, 2 runs (2 to 9 atoms): 13 to 30 s each on 8 vCPUs (AMD EPYC).", "r²SCAN+rVV10 single point of a molecule in the DFT code, with a search for lower electronic states, 2 runs (2 to 9 atoms): 18 to 26 s each on 8 vCPUs (AMD EPYC).", "search for the step's paths with the learned potential PET-MAD and D3(BJ) (137 atoms): 3,676 s on 32 vCPUs (AMD EPYC).", "r²SCAN+rVV10 search for saddles and their ends in the DFT code, with the learned potential PET-MAD choosing the steps (137 atoms): 3,646 s on 16 vCPUs (Intel Xeon).", "anneals by molecular dynamics, and relaxations with a learned potential, and not DFT (128 atoms): 75 s on one shared H100.", "rev-vdW-DF2 single point of a molecule in the DFT code, with a search for lower electronic states, 2 runs (2 to 9 atoms): 10 to 26 s each on 8 vCPUs (AMD EPYC, Intel Xeon).", "optB88-vdW single point of a molecule in the DFT code, with a search for lower electronic states, 2 runs (2 to 9 atoms): 10 to 32 s each on 8 vCPUs (AMD EPYC, Intel Xeon).", "HSE06-D3(BJ) single point of a molecule in the DFT code, with a search for lower electronic states, 2 runs (2 to 9 atoms): 9 to 40 s each on 8 vCPUs (AMD EPYC, Intel Xeon).", "ωB97M-V single point of a molecule in the DFT code, with a search for lower electronic states, 2 runs (2 to 9 atoms): 25 to 104 s each on 8 vCPUs (AMD EPYC, Intel Xeon).", "rev-vdW-DF2 single point, with a search for lower electronic states (135 atoms): 146 s on 16 vCPUs (Intel Xeon).", "optB88-vdW single point, with a search for lower electronic states (135 atoms): 146 s on 16 vCPUs (Intel Xeon).", "HSE06-D3(BJ) single point, with a search for lower electronic states (135 atoms): 904 s on 16 vCPUs (Intel Xeon).", "ωB97M-V single point, with a search for lower electronic states (135 atoms): 4,867 s on 16 vCPUs (Intel Xeon).", "rev-vdW-DF2 single points on 4 structures in the DFT code, with a search for lower electronic states (137 atoms): 243 s on 16 vCPUs (AMD EPYC).", "optB88-vdW single points on 4 structures in the DFT code, with a search for lower electronic states (137 atoms): 322 s on 16 vCPUs (AMD EPYC).", "HSE06-D3(BJ) single points on 4 structures in the DFT code, with a search for lower electronic states (137 atoms): 2,191 s on 16 vCPUs (Intel Xeon).", "ωB97M-V single points on 4 structures in the DFT code, with a search for lower electronic states (137 atoms): 19,766 s on 16 vCPUs (Intel Xeon).", "r²SCAN+rVV10 force constants by finite differences in the DFT code, 7 runs (128 to 137 atoms): 110 to 3,102 s each on 16 vCPUs (AMD EPYC, Intel Xeon).", "r²SCAN+rVV10 force constants by finite differences in the DFT code, 2 runs (2 to 9 atoms): 25 to 583 s each on 8 vCPUs (AMD EPYC, Intel Xeon)."]}